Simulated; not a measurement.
{"formula": "InGa7As8", "space_group": "F-43m", "property": "point defect", "of": {"defect": "Sn on In's site"}, "method": {"name": "HSE06 supercell at one k-point, with the atoms held where r²SCAN left them after a search in PBEsol, and corrected for its size", "program": "VASP 6.6.1, with our DFT code for the band gap and the permittivities, and pydefect 0.10.1 for the correction", "known_error": "Twenty donors' levels were 0.13 eV from measured ones on average, but the eight deeper than 0.1 eV were 0.3 off and the worst 1.2."}, "notes": ["Charges from +1 to −1 were calculated, in a supercell of 64 atoms whose images lie 11.4 Å apart. There, at one mean-value k-point, away from Γ, VASP relaxed seven defect structures with PBEsol, and then, with r²SCAN, the best at each charge that the defect held. A relaxation stops, often at its first step in the second functional, once it is predicted to gain under 4 meV more in the first or 8 meV in the second, and that gain is counted. One that runs out of steps may have up to 50 meV left. The size correction (after Kumagai and Oba) uses a static permittivity of 14.1.", "A DX centre isn't ruled out, since the search has missed that deep state of charge −1 in other such donors. Only the nearest neighbours are listed, so longer bonds may be left out.", "A shallow level's depth isn't the hybrid's own, since the model takes its mass and permittivity from the study in r²SCAN."], "caution": "Some of these results are doubtful; see the notes after them.", "values": {"host_band_gap_eV": 1.05, "stable_charges": [1, 0], "further_charges_may_be_stable": true, "transition_levels": [{"charges": "+1/0", "above_valence_band_eV": 1.05, "below_conduction_band_eV": 0.0, "kind": "shallow donor"}]}, "structure": {"cell": {"a": 11.448}, "sites": [["In", "4a", 0, 0, 0], ["Ga", "4b", 0.5, 0.5, 0.5], ["Ga", "24g", 0.0001, 0.25, 0.25], ["As", "16e", 0.1298, 0.1298, 0.1298], ["As", "16e", 0.625, 0.625, 0.625]], "relaxed_in": "r²SCAN", "starting_structure": "an ordered model of a disordered alloy, made by putting other elements into a structure from the Materials Project or the Crystallography Open Database and relaxing it with the learned potential PET-OMat"}, "ground_state": {"method": "r²SCAN", "program": "our DFT code", "energy_above_hull_meV_per_atom": 14, "magnetic_order": "none"}, "notes_on_the_results": {"notes": ["VASP then ran HSE06 on two of the defect's structures and on the perfect cell, with the atoms held. Those are the states that were stable in r²SCAN or might become so, and the hybrid hasn't tested any other charge. The valence-band top is the perfect cell's highest level, moved by r²SCAN's step from its k-point to the true top, and the gap of 1.1 eV is HSE06's by our DFT code.", "As the Fermi level rises through the gap, the defect's charge goes from +1 to 0. (+1/0) is shallow: no deeper state of its electron was found, and a hydrogen-like model with a calculated band mass of 0.069 free-electron masses binds it by under 0.01 eV. No negative state was found to be stable in the gap.", "Counting from the valence-band top, the study from r²SCAN's energies, in the same gap, has (+1/0) shallow, under 0.01 eV from the conduction-band bottom by a hydrogen-like model.", "At a charge of +1, it has 4 As at 2.58 Å, where In had 4 As at 2.57 Å.", "In HSE06 some of the charge is in a band at a charge of 0, so that state is left out.", "These further numbers aren't settled. A state at a charge of 0 isn't counted, since some of the charge is in a band. If it is counted, then by HSE06's own states, at +1 and 0, (+1/0) lies 0.48 eV inside the conduction band. The energy of so spread an electron depends on the cell. At its one k-point, the perfect crystal's lowest empty level lies 0.73 eV above the conduction-band bottom, and the electron gains up to 0.09 eV by exchange with itself.", "The remaining notes are on the crystal's structure and ground state.", "At its size, the gap in r²SCAN is typically 20 to 40% too narrow, by our tests, and can be under half the real one."]}, "run_times": {"this_property": ["Our DFT code, r²SCAN single point (16 atoms, 3×3×3 k-mesh): 6 s on 4 vCPUs (AMD EPYC).", "Our DFT code, HSE06 single point (16 atoms, 4×4×4 k-mesh): 68 s on 16 vCPUs (AMD EPYC).", "Our DFT code, r²SCAN single point with band energies (16 atoms, 4×4×4 k-mesh, bands at 4 k-points): 10 s on 4 vCPUs (AMD EPYC).", "Our DFT code, r²SCAN DFPT Γ-point phonons, permittivity and Born charges with their ground state (16 atoms, 5×5×5 k-mesh, 5×5×5 k-mesh for the density and further k-points of its own for the field's response): 1.9 min on 16 vCPUs (AMD EPYC).", "pydefect, finite-size charge corrections, 7 runs: 2 to 3 s each on 4 vCPUs, summing to 17 s.", "Its runs, timed or not, include those on the perfect crystal, and the semilocal search for the defect's structures."]}}